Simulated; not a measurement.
{"step": "SiF3I* → SiF2I* + F*", "face": "CoSi₂(110)", "about": "Part of a network of reactions for the thermal atomic layer deposition of CoSi2 on itself. The slab was cut from the crystal at rev-vdW-DF2's lattice (a = 5.349 Å), and is 7.6 Å thick, with its lowest 60% of atoms held and Co and Si outermost. In rev-vdW-DF2 its surface energy is 16% above that of the lowest face that was tried, (111), at chemical potentials midway between those of the film's equilibria with its two neighbouring solids. In rev-vdW-DF2's tests of this slab with Cl, CO and an adatom, a finer k-mesh than the energies' moved an energy of adsorption by up to 0.03 eV (1.8%), a wider cell (where the site was the same) by 0.02 eV (1.3%), and more held layers by 0.03 eV (1.8%), where the percentages are of those energies' mean size.", "method": "Plane-wave PAW DFT in our DFT code. rev-vdW-DF2 made the structures and vibrations, from starts that learned potentials proposed, and r²SCAN+rVV10, optB88-vdW and RPBE are single points on those structures. optB88-vdW is close kin to rev-vdW-DF2, so their agreement shows little, and RPBE has no dispersion, so it binds large fragments too weakly. A star marks what is adsorbed. Each fragment is alone in its cell on a clean face, where a film that grows is crowded and rough. Energies are electronic, with no zero-point energy unless they say so. The slab is Co30Si60, with its lowest 54 atoms held, in a cell of 1.21 nm² by 25 Å, with a dipole correction. Its k-mesh is 2×2 shifted for structures and 3×3 shifted for energies, which are extrapolated from a Gaussian smearing of 0.2 eV. Each energy had a search for lower electronic states. rev-vdW-DF2's also tested for a magnet, and the other methods have spin only where it found one. Wavenumbers are with the slab held still, so by the reduced mass the stretch of a bond to one of its atoms is too low, by up to about half where that atom is much the lighter. Reactants and products are each at their lowest found, and apart, from runs that aren't among those timed here. For a metal complex that any cycle doses, a whole silane, H2, O2, O3 and N2O, that is only among the forms in which it lands from the gas. Free molecules and solids were relaxed in rev-vdW-DF2 too, in cells and meshes of their own, and each method has one cutoff for them and the slab. Atoms count as bonded within 1.22 times the sum of their covalent radii plus 0.1 Å, and hollows of different stacking aren't told apart.", "search": "The learned potential PET-MAD began 36 scans and 80 guesses with the bonds half made, and refined the lowest. Another learned potential climbed from 32 copies of the lowest tops. DFT tried 2 of the lowest paths, and a lower one may exist. Moves between sites and conformers are taken to be faster than the step. One calculator jumped between all these structures, which is the likely cause of any warning on its trajectory's energy.", "known_errors": ["Against 15 barriers of small molecules on Ru, Rh, Ir and NiAl, derived from measurements (three are those of functionals that match molecular beams, one of them RPBE), the mean absolute error was 0.41 eV (46% of the mean size) in rev-vdW-DF2, 0.50 (55%) in r²SCAN+rVV10, 0.35 (39%) in optB88-vdW and 0.16 (18%) in RPBE. On average rev-vdW-DF2 put the 7 from the gas 0.56 eV (77%) too low, the 5 splittings on the surface 0.29 eV (31%) too low and the 3 recombinations 0.28 eV (22%) too high. In rev-vdW-DF2, 29 differences between them of over 0.2 eV (0.87 on average) were 58% off, and 86% had the right sign. So rev-vdW-DF2 missed our pass mark (0.2 eV and 25%, with differences under 50% off and 85% right in sign). RPBE met it. Trends between faces are barely tested. No measured case had a halogen, a precursor or a large ligand, or was on Mo or a silicide.", "A random 162 steps were searched again on PET-MAD alone, about three times as hard and from another seed. In rev-vdW-DF2 its top was over 0.1 eV lower (about 14% of a typical barrier) in 24, and that much higher in 11. Only 10 of the lower ones were converged saddles that lead to the products, and those were at most 0.5 eV lower.", "As a test of the program alone, VASP made r²SCAN+rVV10 single points on the same structures for 1099 steps of smaller fragments without spin. Its barriers differed from our DFT code's by a mean 0.004 eV (0.6% of their mean size), and by at most 0.03."], "outcome": "On the lowest proposed path DFT couldn't converge this step's saddle, so the barrier is only an estimate, which may be too high or too low. The top is no stationary point: DFT relaxed it with its reacting coordinates held where PET-MAD's path was highest, and with springs on any other bond within the adsorbate that was about to part. Its distances from the slab were held too, as a first relaxation slid away from that point or was otherwise unsound. ", "reaction_energy_eV": {"rev-vdW-DF2": -0.86, "r²SCAN+rVV10": -0.95, "optB88-vdW": -0.79, "RPBE": -0.6, "range": "0.35 eV, 44% of their mean size (0.16 eV without RPBE)", "signs": "agree"}, "in_rev-vdW-DF2": {"apart": {"SiF3I*": "I to 1 Co", "F*": "F to 1 Si", "SiF2I*": "Si to 1 Co; I to 1 Co"}, "at_the_top": {"bonds_to_the_slab_Å": {"I5–Co(s)": [2.63]}, "own_bonds_Å": {"F1–Si2": 1.58, "Si2–F3": 1.58, "Si2–F4": 1.59, "Si2–I5": 2.46}, "bader_charge_e": 0.02, "bader_charges_e": {"F1": -0.84, "Si2": 2.92, "F3": -0.86, "F4": -0.86, "I5": -0.34}, "work_function_eV": {"clean": 5.09, "with_it": 4.84}, "d_band_centre_of_the_bonded_atoms_when_clean_eV": -1.17, "largest_move_of_a_slab_atom_Å": 0.1, "wavenumbers_cm-1": "24i 26 28 50 75 80 138 160 202 271 311 424 790 919 944", "structure_Å": "F1 0.00 0.00 4.85; Si2 0.17 0.07 3.29; F3 1.72 0.08 2.96; F4 -0.48 -1.28 2.74; I5 -0.82 2.24 2.67; Co(s) -0.27 2.36 0.10"}}, "notes": ["SiF3I* is taken as it lands from the gas, with no full bond from its Si to the slab. A form with one may be much lower, and may be the one in which it lands on another face.", "In RPBE the reactant lies above the free molecule at this structure, so that method's rates here mean little."], "run_times": ["a search for a fragment's poses with the learned potential PET-MAD (95 atoms): 1,052 s on 16 vCPUs (AMD EPYC).", "a search for a step's saddles with the learned potential PET-MAD (95 atoms): 4,200 s on 16 vCPUs (AMD EPYC).", "rev-vdW-DF2 search for a saddle and its ends in our DFT code, with the learned potential PET-MAD choosing the steps (95 atoms): 6,556 s on 16 vCPUs (Intel Xeon).", "rev-vdW-DF2 relaxation of a slab in our DFT code (90 atoms): 25 s on 16 vCPUs (AMD EPYC).", "rev-vdW-DF2 single point on a slab in our DFT code, with a search for lower electronic states, 3 runs (90 to 95 atoms): 59 to 495 s each on 16 vCPUs (AMD EPYC, Intel Xeon).", "r²SCAN+rVV10 single point on a slab in our DFT code, with a search for lower electronic states, 2 runs (90 to 95 atoms): 132 to 439 s each on 16 vCPUs (AMD EPYC, Intel Xeon).", "optB88-vdW single point on a slab in our DFT code, with a search for lower electronic states, 2 runs (90 to 95 atoms): 138 to 154 s each on 16 vCPUs (Intel Xeon).", "RPBE single point on a slab in our DFT code, with a search for lower electronic states, 2 runs (90 to 95 atoms): 38 to 39 s each on 16 vCPUs (AMD EPYC).", "searches for saddles and their ends with a learned potential, and not DFT (95 atoms): 34 s on one shared H100.", "rev-vdW-DF2 relaxation of a held top in our DFT code, with the learned potential PET-MAD choosing the steps (95 atoms): 70 s on 16 vCPUs (AMD EPYC).", "rev-vdW-DF2 force constants of an adsorbate by finite differences in our DFT code (95 atoms): 475 s on 16 vCPUs (Intel Xeon)."]}